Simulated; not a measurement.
{"formula": "Ca3RhIn3Sn2", "space_group": "P-62m", "property": "Mössbauer parameters", "of": {"nucleus": "119Sn"}, "method": {"name": "r²SCAN", "program": "dft", "known_error": "In our tests its isomer shifts missed 27 measured ones by 0.12 mm/s on average, and its splittings were typically a quarter off, and too large for tin(II)."}, "notes": ["The parameters are for atoms at rest. Velocities are for the γ ray of 23.87 keV. The splitting has the sign of eQVzz, for the excited level's tabulated quadrupole moment Q of −132 mb (Stone, IAEA, INDC(NDS)-0833, 2021).", "The isomer shift is against CaSnO₃ or SnO₂, from the density at the nucleus by a straight line that is fitted to the measured shifts of 27 sites. How well it ranks similar crystals hasn't been tested.", "Spin–orbit coupling is left out, which can move the gradients at and beside In and Sn. In our tests it moved some heavy elements' by next to nothing, and Bi's in Bi₂Se₃ by over half."], "structure": {"cell": {"a": 7.595, "c": 4.517}, "sites": [["Ca", "3f", 0.4003, 0, 0], ["Rh", "1a", 0, 0, 0], ["In", "3g", 0.7677, 0, 0.5], ["Sn", "2d", "1/3", "2/3", 0.5]], "relaxed_in": "r²SCAN", "starting_structure": "a calculated one from the Alexandria database"}, "values": {"sites": {"Sn": {"isomer_shift_mm_per_s": 1.99, "quadrupole_splitting_mm_per_s": 1.82, "Vzz_1e21_V_per_m2": -22.0, "asymmetry": 0, "Vzz_axis": "along c"}}}, "ground_state": {"method": "r²SCAN", "program": "dft", "energy_above_hull_meV_per_atom": 30, "magnetic_order": "none"}, "notes_on_the_results": {"notes": ["By Löwdin's projections, Sn's valence shell holds 1.34 s and 3.13 p electrons, of which the p orbital along the axis of Vzz holds 1.27 electrons, and the two across it 0.93 each on average. These counts move charge from anions to cations, so they compare only between sites with like neighbours, and to about 0.03 electron. In our tests such counts followed large changes of a gradient, but not always those of about 10%. In a few test crystals an s electron was worth about +3.6 mm/s of shift, and a p electron −0.4."]}, "run_times": {"this_property": ["r²SCAN single point with electric field gradients (9 atoms, 2,178 k-points): 20 s on 16 vCPUs (AMD EPYC).", "r²SCAN single point with electric field gradients (9 atoms, 1,134 k-points): 40 s on 4 vCPUs (AMD EPYC).", "r²SCAN single point (9 atoms, 539 k-points): 28 s on 4 vCPUs (AMD EPYC).", "Together these used 9.9 vCPU-minutes."]}}